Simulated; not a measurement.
{"formula": "La5Ru3Al2", "space_group": "I2_13", "property": "surface energy and work function", "of": {"face": "(1 0 0)", "termination": "half a plane of La2Ru2, with La at 0.59 Å beneath it as cut"}, "method": {"name": "r²SCAN on a slab", "program": "dft", "known_error": "In our r²SCAN tests, work functions were 0.2 eV too low on average and up to 0.7 (37 faces of 16 crystals), and five elements' mean surface energies within 21% of measurement; compounds' are untested."}, "notes": ["The surface stress is rough: in our test on one face of a metal, it went from 0.8 to 1.9 N/m with the mesh and the thickness.", "The cut leaves half of one plane on each side, and a face that ends in a whole plane can have very different values.", "The cut breaks 18.2 La–La (3.56 to 4.00 Å), 14.1 La–Ru (2.80 to 3.40 Å), 8.1 La–Al (3.29 to 3.39 Å) and 2.0 Ru–Al (2.63 Å) bonds per nm², for the two new faces together.", "The slab is bare and stoichiometric. A learned potential (PET-OMat) chose its cut and starting positions, from which r²SCAN relaxed it. A reconstruction may have been missed, and no other thickness was tried."], "structure": {"cell": {"a": 9.952}, "sites": [["La", "8a", 0.1049, 0.1049, 0.1049], ["La", "12b", 0.4405, 0, 0.25], ["Ru", "12b", 0.8655, 0, 0.25], ["Al", "8a", 0.2924, 0.2924, 0.2924]], "relaxed_in": "r²SCAN", "starting_structure": "a calculated one from the Materials Project", "slab": {"atoms": 60, "thickness_A": 14.9, "surface_cell": {"a": 9.95, "b": 9.95, "gamma": 90.0}}}, "values": {"surface_energy_J_per_m2": 1.08, "work_function_eV": 2.74, "tensile_surface_stress_averaged_over_directions_N_per_m": 0.6, "outer_atoms_move_out_from_slab_middle_A": {"La": -0.27, "Ru": -0.59}}, "ground_state": {"method": "r²SCAN", "program": "dft", "energy_above_hull_meV_per_atom": 0, "magnetic_order": "none"}, "notes_on_the_results": {"notes": ["Another cut of this face gives 1.12 J/m², as the mean of its two sides."]}, "run_times": {"this_property": ["The learned potential PET-OMat, first guess at the structure, which DFT may not use (20 atoms): 9 s on 4 vCPUs (AMD EPYC).", "The learned potential PET-OMat, screening and relaxations of candidate slabs, 4 runs (at most 112 atoms): from 58 s (1 face) to 3.5 min (9 faces) on 16 vCPUs, summing to 8.4 min.", "r²SCAN relaxation in a fixed cell, 6 runs (cell with vacuum): from 3.9 min (40 atoms, 25 k-points, 7 steps) to 10 min (60 atoms, 15 k-points, 12 steps) on 16 vCPUs (AMD EPYC), summing to 35 min.", "r²SCAN single point, 10 runs: from 2.4 min (40 atoms, 49 k-points, cell with vacuum) to 5.0 min (40 atoms, 240 k-points) on 16 vCPUs (AMD EPYC), summing to 36 min.", "Together these used 21 vCPU-hours.", "These runs were for 6 cuts of its faces together."]}}